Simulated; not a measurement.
{"defect": "a vacancy of Si", "place": "2.4 Å into the Si₀.₂₅Ge₀.₇₅ from interface 1, relaxed Si₀.₂₅Ge₀.₇₅(001) under SiO₂", "stack": "SiO₂ on relaxed Si₀.₂₅Ge₀.₇₅(001)", "series": ["the Si vacancy in a stack of SiO₂ on relaxed Si₀.₂₅Ge₀.₇₅(001), by its depth at interface 1, relaxed Si₀.₂₅Ge₀.₇₅(001) under SiO₂"], "model": "The clean cell has 212 atoms and is 11.2 × 11.2 Å in the plane. It repeats 18 Å of Si₀.₂₅Ge₀.₇₅ and 12 Å of amorphous SiO₂, with no vacuum. In the plane the Si₀.₂₅Ge₀.₇₅ has r²SCAN's lattice constant (a = 5.611 Å). The alloy is ordered, but its atoms that bond to the film's anions are all Si, and those that bear H are Ge. Its band edges are those of a 16-atom cell of another order, which in r²SCAN lay within 0.06 eV (about 10% of the gap) of the mean of six random 64-atom ones. The film is one small, fully bonded network of about 2.2 g/cm³, which stands in for the glass. The channel's atoms with one, two and three bonds to O number 5, 2 and 1 at interface 1, and 4, 3 and 2 at interface 2. The cell has the bonds of a model of SiO₂ on relaxed Si₀.₅Ge₀.₅(001). That is one of 48 networks that were annealed by switching bonds under a model of springs, with four H atoms on chosen sorts of site. The learned potential PET-MAD relaxed the lowest, and r²SCAN chose among eight for a low energy, a clean gap, a small field in the channel and a usual density. The cell was aged until 47 anneals and pushes with PET-MAD proposed nothing that r²SCAN put 0.01 eV lower. r²SCAN then relaxed its atoms and its period. A real interface has many local structures, and this is only one. The alloy's order has two planes of pure Ge and two of half Ge in turn, which a trend with depth will follow.", "method": "Plane-wave PAW DFT in our DFT code, with waves that fade out about a cutoff of 510 eV and end at 561, the one k-point (¼, ¼, ¼) and 0.01 eV of Gaussian smearing. The meta-GGA r²SCAN and the screened hybrid HSE06 each relaxed all the atoms, at a fixed lattice. The learned potential PET-MAD, which knows no charge, relaxed 74 starts near this site and proposed 29 forms. Rough neutral single points, and then the relaxed states' orbitals, suggested which charges could be stable with the Fermi level between about -0.2 and 1.1 eV on HSE06's scale below. No charge past ±4 was tried, nor past ±2 in a cell that differs from the clean one only by an O atom or an added H. r²SCAN relaxed the likeliest forms, and some that were built by rule, with the charge +4, +3, +2, +1, 0, −1, −2, −3 or −4. In each charge that it held, it also relaxed any new form among the lowest two that another learned potential found from those forms and 32 or more distortions. That search had two rounds, whose starts and forms are counted together, repeats included. The second had more and other distortions, and handed up to twice as many forms to r²SCAN. In the end each charge's Gaussian was moved across the layers from the defect's centre, by its fitted dipole over that charge and by 4 Å at most. The dipole was fitted again there, and that correction is the one used unless it gave a lower energy. The forms were then ranked again. HSE06 relaxed the lowest of them and further starts, with the charge 0, −1, −2, −3 or −4. Each charge's lowest state was then solved again, in every functional, with a free spin and a search for lower electronic states. A charge counts only if it stays at the defect. Its periodic images are removed by this study's own solution of Komsa and Pasquarello's model, with a Gaussian charge and a fitted dipole between layers of calculated permittivity, lined up at the far atoms. As a check, HSE06 relaxed each state again in a cell of twice the area, without that search. A layer's band edges are calculated apart, in the same functional on a k-mesh, and lined up by the potential at its inner atoms. They are the bulk material's, and lack a thin layer's confinement, though a monolayer's are those of the lone sheet. A crystal's have r²SCAN's shift from spin–orbit coupling, which nothing else has, and a glass's lie in the tails of its bands. No energy has vibrations or temperature.", "known_errors": "Against 10 measured levels of dangling bonds at Si and SiC under SiO₂, HSE06 was 0.58 eV off on average (28% of the gap). That failed our check, as it did no better between like cases than predicting no change. On Si its +1/0 levels were on average 0.31 eV too low (28%), and its 0/−1 levels 0.13 eV too high (12%). On SiC those of a C adatom over a second-layer C, which may not be the measured centre, were 2.01 eV too high (62%). Against 46 measured levels of main-group defects in bulk crystals, placed in the middle of such stacks' channels, HSE06 gave a value for 43, and was 0.13 eV off on average (7% of the gap). That missed our marks, but beat predicting no change between like cases. Against 24 measured levels of transition metals placed likewise, HSE06 was 0.18 eV off on average (13% of the gap). That passed our check. Against 9 measured levels in insulators, which are less surely assigned, HSE06 gave a value for 7, and was 0.54 eV off on average (8% of the insulator's calculated gap), mostly too low. That missed our marks, but beat predicting no change between like cases. Against 36 measured valence offsets at insulators, HSE06 was 0.73 eV off on average (36% of their size), mostly too low. That missed our marks, but beat predicting no change between like cases. HSE06's isotropic hyperfine couplings were a median of 22% from 9 measured ones. That missed our marks, but beat predicting no change between like cases. This stack's HSE06 barrier for electrons from Si₀.₂₅Ge₀.₇₅ into amorphous SiO₂, as a mean over its interfaces, is 0.81 eV (26%) under one laboratory's measurement. A 4×4 k-mesh moved r²SCAN's formation energies of seven defects by up to 0.03 eV (about 1%) in a stack on Si that is 12 Å wide, and a Si vacancy's by 0.18 eV (about 5%) in one of 11 Å. The search for forms had one round unless the method says two, and it can miss a lower one, above all in a glass. After one round, a harder search put some charge over 0.1 eV lower in r²SCAN in 18 of 70 random defects, by 0.55 eV on average (19% of those formation energies) and up to 1.3. After two, a third round did so in 8 of 50 others, by 0.47 eV on average (23% of those formation energies) and up to 1.0. A state with fewer than two unpaired electrons had our DFT code's light search for lower electronic states, and its standard one lowered none of 180 such states. In 139 defects, VASP's r²SCAN levels on the same structures differed by 0.02 eV on average (0.8% of the first layer's HSE06 gap).", "notes": ["In HSE06's charge −3 and −4 every held start rebonded, so that the defect left the site at which it was made, or spread into the glass. A level to a charge that stayed includes that rearrangement, which needn't be undone when the carrier returns.", "In HSE06 these atoms have left their sites in the clean stack, by up to 2.1 Å: in charge −1 and −2, Si103. The energies and levels of such a charge include that rearrangement.", "In HSE06's charge −3 and −4 the defect's rebonding has left Si70 short of a bond, about 6 Å away and 6.5 Å into the Si₀.₂₅Ge₀.₇₅ from interface 1, relaxed Si₀.₂₅Ge₀.₇₅(001) under SiO₂. In charge −3 an unpaired electron is centred there. In HSE06's charge −3 and −4 the defect's rebonding has left Ge71 short of a bond, about 4 Å away and 6.4 Å into the Si₀.₂₅Ge₀.₇₅ from interface 1, relaxed Si₀.₂₅Ge₀.₇₅(001) under SiO₂. A carrier on such an atom counts as staying at the defect, but the place given doesn't follow it there.", "A cell of twice the area moves HSE06's energy of charge −2 by -0.20 eV, so the values aren't converged to better than that.", "At a level outside the gap of Si₀.₂₅Ge₀.₇₅, one of the two charges would in time give its carrier to those bands. It stays at the defect here, since this thin cell's gap is wider or its own atoms hold it."], "conventions": "Edges, levels and orbitals count from each functional's own valence edge of Si₀.₂₅Ge₀.₇₅, where that layer comes nearest to the defect. A formation energy has the Fermi level there, and exchanges atoms with Si. A solid element has its r²SCAN structure, a dense k-mesh, and no spin unless it's Cr, Mn, Fe, Co or Ni. Atoms keep their numbers in the clean stack. The near atoms' places count from the defect's centre, with z across the layers. Each is at its periodic image nearest that, so a bond may cross the cell's edge. An IAO charge is an atom's charge in our DFT code's intrinsic atomic orbitals. A distortion includes any shift of whole layers against each other, which so small a cell can exaggerate.", "the_site_in_the_clean_stack_in_HSE06": {"atoms": [{"atom": "Si96", "bonds_angstrom": ["Si 2.367", "Si 2.373", "Ge 2.392", "Ge 2.406"], "bond_angles_degrees": [96.6, 105.9, 110.5, 110.6, 114.2, 119.1], "iao_charge": -0.11}], "distances_between_its_neighbours_angstrom": [3.55, 3.82, 3.9, 3.94, 4.0, 4.12]}, "band_edges_eV": {"HSE06": {"Si₀.₂₅Ge₀.₇₅": {"valence": 0.0, "conduction": 0.83}, "amorphous SiO₂": {"valence": -4.36, "conduction": 3.11}}, "HISS": {"Si₀.₂₅Ge₀.₇₅": {"valence": 0.0, "conduction": 1.11}, "amorphous SiO₂": {"valence": -4.92, "conduction": 3.62}}, "TASK": {"Si₀.₂₅Ge₀.₇₅": {"valence": 0.0, "conduction": 0.82}, "amorphous SiO₂": {"valence": -4.1, "conduction": 4.39}}, "r²SCAN": {"Si₀.₂₅Ge₀.₇₅": {"valence": 0.0, "conduction": 0.48}, "amorphous SiO₂": {"valence": -3.72, "conduction": 2.64}}, "G₀W₀ from HSE06, in the bulk crystal, on HSE06's scale, with no like correction to the defect's levels": {"known_error": "G₀W₀'s edges aren't shown to be better than the hybrids'. It has no vertex terms or vibrations, its gap of Si is 1.41 eV, or 26% over the 1.12 measured at room temperature, and a start from r²SCAN made seven crystals' gaps 6 to 15% narrower.", "Si₀.₂₅Ge₀.₇₅": {"valence": -0.53, "conduction": 0.48}}}, "lowest held charges as the Fermi level rises through the gap of Si₀.₂₅Ge₀.₇₅": {"HSE06": ["0", "−1", "−2"], "HISS": ["0", "−1", "−2"], "TASK": ["0", "−1", "−2"], "r²SCAN": ["0", "−1", "−2"]}, "charge_transition_levels": [{"charges": "0/−1", "eV": {"HSE06": 0.27, "HISS": 0.34, "TASK": 0.0, "r²SCAN": 0.06}, "against Si₀.₂₅Ge₀.₇₅": {"in the gap": ["HSE06", "HISS", "TASK", "r²SCAN"]}, "in_HSE06": {"both_charges_can_be_the_lowest": true, "mass_weighted_distortion_angstrom_root_u": 19.6, "note": "The two charges differ in their bonds, so the distortion and any relaxation energy include that rebonding, which may have a barrier.", "from the edges of Si₀.₂₅Ge₀.₇₅, eV": {"over_valence": 0.27, "under_conduction": 0.56}, "from the edges of amorphous SiO₂, eV": {"over_valence": 4.63, "under_conduction": 2.84}, "at the fixed atoms of charge 0": {"vertical_level_eV": 0.89, "relaxation_energy_eV": 0.62}, "at the fixed atoms of charge −1": {"vertical_level_eV": -0.02, "relaxation_energy_eV": 0.29}, "eV in a cell of twice the area": 0.25}}, {"charges": "−1/−2", "eV": {"HSE06": 0.54, "HISS": 0.82, "TASK": 0.47, "r²SCAN": 0.35}, "against Si₀.₂₅Ge₀.₇₅": {"in the gap": ["HSE06", "HISS", "TASK", "r²SCAN"]}, "in_HSE06": {"both_charges_can_be_the_lowest": true, "mass_weighted_distortion_angstrom_root_u": 4.0, "from the edges of Si₀.₂₅Ge₀.₇₅, eV": {"over_valence": 0.54, "under_conduction": 0.29}, "from the edges of amorphous SiO₂, eV": {"over_valence": 4.9, "under_conduction": 2.57}, "at the fixed atoms of charge −1": {"vertical_level_eV": 0.89, "relaxation_energy_eV": 0.35}, "at the fixed atoms of charge −2": {"vertical_level_eV": 0.3, "relaxation_energy_eV": 0.24}, "eV in a cell of twice the area": 0.42}}, {"charges": "−2/−3", "eV": {"HSE06": 1.0, "HISS": 1.44, "TASK": 1.24, "r²SCAN": 0.69}, "against Si₀.₂₅Ge₀.₇₅": {"over the conduction edge": ["HSE06", "HISS", "TASK", "r²SCAN"]}, "in_HSE06": {"both_charges_can_be_the_lowest": true, "mass_weighted_distortion_angstrom_root_u": 30.8, "note": "The two charges differ in their bonds, so the distortion and any relaxation energy include that rebonding, which may have a barrier.", "from the edges of Si₀.₂₅Ge₀.₇₅, eV": {"over_valence": 1.0, "under_conduction": -0.16}, "from the edges of amorphous SiO₂, eV": {"over_valence": 5.35, "under_conduction": 2.12}, "at the fixed atoms of charge −3": {"vertical_level_eV": 0.76}, "eV in a cell of twice the area": 1.31}}, {"charges": "−3/−4", "eV": {"HSE06": 1.21, "HISS": 1.55, "TASK": 1.28, "r²SCAN": 0.97}, "against Si₀.₂₅Ge₀.₇₅": {"over the conduction edge": ["HSE06", "HISS", "TASK", "r²SCAN"]}, "in_HSE06": {"both_charges_can_be_the_lowest": true, "from the edges of Si₀.₂₅Ge₀.₇₅, eV": {"over_valence": 1.21, "under_conduction": -0.37}, "from the edges of amorphous SiO₂, eV": {"over_valence": 5.56, "under_conduction": 1.91}, "eV in a cell of twice the area": 1.23}}], "U = E(q+1) + E(q−1) − 2E(q), in eV, by q": {"−1": {"HSE06": 0.27, "HISS": 0.48, "TASK": 0.47, "r²SCAN": 0.29}}, "charge_states": [{"charge": "0", "formation_energy_eV": {"HSE06": 3.06, "HISS": 3.54, "r²SCAN": 2.99}, "in_HSE06": {"net_spin_moment_mu_B": 0, "atoms": [{"atom": "Si104", "bonds_angstrom": {"O154": 1.664, "Si99": 2.386, "Ge89": 2.389, "Ge88": 2.722}, "bond_angles_degrees": [80.2, 106.9, 109.3, 111.2, 112.0, 133.0], "iao_charge": 0.57, "iao_charge_in_the_clean_stack": 0.56}, {"atom": "Si103", "bonds_angstrom": {"O143": 1.639, "O201": 1.645, "Ge95": 2.466}, "bond_angles_degrees": [101.9, 102.6, 122.0], "iao_charge": 1.07, "iao_charge_in_the_clean_stack": 1.08}, {"atom": "Ge88", "bonds_angstrom": {"Ge75": 2.456, "Ge91": 2.482, "Ge80": 2.569, "Si104": 2.722}, "bond_angles_degrees": [89.4, 96.9, 97.7, 102.8, 111.9, 155.8], "iao_charge": -0.07, "iao_charge_in_the_clean_stack": -0.03}, {"atom": "Ge87", "bonds_angstrom": {"Ge93": 2.439, "Ge79": 2.463, "Ge78": 2.644}, "bond_angles_degrees": [95.4, 97.5, 107.0], "iao_charge": -0.07, "iao_charge_in_the_clean_stack": -0.01}], "distances_across_the_defect_angstrom": {"Si104–Ge88": 2.72, "Si103–Ge87": 2.86, "Ge88–Ge87": 3.59, "Si103–Ge88": 3.8, "Si104–Ge87": 3.86, "Si104–Si103": 3.88}, "new_bonds_angstrom": {"Ge88–Si104": 2.72}, "largest_move_of_a_host_atom_angstrom": {"within 5 Å": 0.76, "beyond": 0.56}, "localised_orbitals": [{"eV": 0.89, "spin": "both", "filling": 0.0, "share_on_the_near_atoms": 0.57, "largest_shares": {"Ge87": 0.15, "Si103": 0.13, "Ge78": 0.1, "Ge69": 0.06}}, {"eV": 1.1, "spin": "both", "filling": 0.0, "share_on_the_near_atoms": 0.52, "largest_shares": {"Ge88": 0.13, "Si104": 0.12, "Ge80": 0.09, "Si70": 0.07}}], "included_correction_for_periodic_images_eV": 0.0, "near_atoms_angstrom": {"Ge87": [-1.49, 1.0, -0.92], "Ge88": [1.44, -1.08, -1.02], "Si103": [-1.6, -0.87, 1.24], "Si104": [1.9, 0.76, 0.92], "O143": [-0.44, -1.72, 2.01], "O154": [1.07, 1.19, 2.3], "O201": [-2.18, 0.08, 2.44], "Ge78": [-0.08, 2.6, -2.49], "Ge80": [0.01, -2.58, -2.54], "Ge91": [2.8, -2.72, 0.25], "Ge75": [2.75, 0.02, -2.79], "Ge93": [-2.77, 2.79, 0.14], "Ge89": [2.81, 2.78, 0.01], "Ge79": [-2.92, 0.02, -2.66], "Ge95": [-2.97, -2.65, 0.21], "Si99": [3.67, -0.76, 1.38], "Si141": [0.48, 2.38, 3.25]}}, "change of HSE06's formation energy in a cell of twice the area, eV": -0.07, "higher_forms_without_the_electronic_search": {"HSE06": [{"eV_higher": 0.08, "net_spin_moment_mu_B": 0, "new_bonds_angstrom": {"Ge88–Si104": 2.49, "Si103–Si104": 2.35, "Si103–O154": 1.66}, "broken_bonds_angstrom": {"Ge95–Si103": 4.41, "Si104–O154": 2.99}}], "r²SCAN": [{"eV_higher": 0.07, "net_spin_moment_mu_B": 0, "new_bonds_angstrom": {"Ge88–Si104": 2.49, "Si103–Si104": 2.35, "Si103–O154": 1.66}, "broken_bonds_angstrom": {"Ge95–Si103": 4.41, "Si104–O154": 2.99}}, {"eV_higher": 0.43, "net_spin_moment_mu_B": 0, "new_bonds_angstrom": {"Ge87–Si103": 2.67, "Si103–Si104": 2.42}, "broken_bonds_angstrom": {"Ge95–Si103": 3.64}}, {"eV_higher": 0.64, "net_spin_moment_mu_B": 0, "broken_bonds_angstrom": {"Ge95–Si103": 2.78}}, {"eV_higher": 1.74, "net_spin_moment_mu_B": 0, "new_bonds_angstrom": {"Ge95–O201": 1.89, "Si103–Si123": 2.46}, "broken_bonds_angstrom": {"Ge95–Si103": 3.3, "Si123–O201": 3.57}}]}}, {"charge": "−1", "formation_energy_eV": {"HSE06": 3.33, "HISS": 3.88, "r²SCAN": 3.04}, "in_HSE06": {"net_spin_moment_mu_B": 1, "atoms": [{"atom": "Si104", "bonds_angstrom": {"Si103": 2.352, "Si99": 2.44, "Ge88": 2.469, "Ge89": 2.473}, "bond_angles_degrees": [84.9, 96.7, 101.8, 118.3, 119.4, 120.5], "iao_charge": -0.06, "iao_charge_in_the_clean_stack": 0.56}, {"atom": "Si103", "bonds_angstrom": {"O143": 1.622, "O154": 1.663, "O201": 1.671, "Si104": 2.352}, "bond_angles_degrees": [95.2, 99.6, 101.0, 106.6, 120.7, 135.8], "iao_charge": 1.42, "iao_charge_in_the_clean_stack": 1.08}, {"atom": "Ge88", "bonds_angstrom": {"Ge75": 2.434, "Si104": 2.469, "Ge91": 2.478, "Ge80": 2.496}, "bond_angles_degrees": [89.5, 96.2, 106.5, 106.7, 115.4, 142.2], "iao_charge": -0.04, "iao_charge_in_the_clean_stack": -0.03}, {"atom": "Ge87", "bonds_angstrom": {"Ge93": 2.432, "Ge79": 2.447, "Ge78": 2.453}, "bond_angles_degrees": [107.0, 109.0, 112.4], "iao_charge": -0.05, "iao_charge_in_the_clean_stack": -0.01}, {"atom": "Ge95", "bonds_angstrom": {"Si98": 2.415, "Ge84": 2.483, "Ge85": 2.483}, "bond_angles_degrees": [96.2, 98.9, 99.8], "iao_charge": -0.24, "iao_charge_in_the_clean_stack": -0.13}, {"atom": "O154", "bonds_angstrom": {"Si141": 1.637, "Si103": 1.663}, "bond_angles_degrees": [121.5], "iao_charge": -0.93, "iao_charge_in_the_clean_stack": -0.9}], "distances_across_the_defect_angstrom": {"Si104–Si103": 2.35, "Si104–Ge88": 2.47, "Si104–Ge87": 3.58, "Ge88–Ge87": 3.92, "Si103–Ge87": 4.07, "Si103–Ge88": 4.16}, "new_bonds_angstrom": {"Ge88–Si104": 2.47, "Si103–Si104": 2.35, "Si103–O154": 1.66}, "broken_bonds_angstrom": {"Ge95–Si103": 4.41, "Si104–O154": 3.0}, "largest_move_of_a_host_atom_angstrom": {"within 5 Å": 2.11, "beyond": 0.77}, "hirshfeld_spins": {"Ge87": 0.44}, "hyperfine_couplings_MHz": [{"atom": "Ge87", "isotope": "Ge-73", "isotropic": -127.5, "principal_values": [-173.4, -104.7, -104.5]}, {"atom": "Si104", "isotope": "Si-29", "isotropic": -59.5, "principal_values": [-61.7, -59.9, -56.8]}, {"atom": "Si68", "isotope": "Si-29", "isotropic": -26.9, "principal_values": [-37.5, -21.9, -21.3]}, {"atom": "Ge82", "isotope": "Ge-73", "isotropic": -9.9, "principal_values": [-15.4, -7.4, -7.0]}], "localised_orbitals": [{"eV": -0.01, "spin": "up", "filling": 1.0, "share_on_the_near_atoms": 0.5, "largest_shares": {"Ge87": 0.21, "Ge95": 0.07, "Ge93": 0.04, "Ge82": 0.04}}, {"eV": 0.92, "spin": "down", "filling": 0.0, "share_on_the_near_atoms": 0.64, "largest_shares": {"Ge87": 0.35, "Ge93": 0.05}}], "included_correction_for_periodic_images_eV": 0.04, "near_atoms_angstrom": {"Si104": [1.47, 0.38, 0.46], "Si103": [-0.01, 0.18, 2.27], "Ge88": [1.44, -1.32, -1.33], "Ge87": [-1.48, 1.29, -1.35], "O143": [-0.17, -1.41, 2.57], "O201": [-1.54, 0.73, 2.64], "O154": [0.88, 1.15, 3.3], "Ge89": [2.62, 2.53, 0.01], "Si99": [3.43, -0.83, 1.27], "Ge80": [-0.12, -2.76, -2.65], "Ge78": [-0.07, 2.74, -2.74], "Ge95": [-2.77, -2.69, 0.38], "Ge93": [-2.78, 2.74, 0.11], "Ge91": [2.75, -2.84, 0.12], "Ge75": [2.73, -0.04, -2.94], "Ge79": [-3.01, -0.07, -2.69], "Si141": [0.38, 2.65, 3.7], "Ge85": [-1.59, -4.15, -1.24], "Ge84": [-4.33, -1.56, -1.18], "Si98": [-4.23, -4.39, 1.26]}}, "change of HSE06's formation energy in a cell of twice the area, eV": -0.09, "higher_forms_without_the_electronic_search": {"r²SCAN": [{"eV_higher": 0.1, "net_spin_moment_mu_B": 1, "new_bonds_angstrom": {"Ge88–Si104": 2.44, "Si103–Si104": 2.35, "Si103–O154": 1.67}, "broken_bonds_angstrom": {"Ge95–Si103": 4.78, "Si104–O154": 3.0}}, {"eV_higher": 0.21, "net_spin_moment_mu_B": 1, "new_bonds_angstrom": {"Ge87–Si104": 2.5, "Ge88–Si104": 2.44, "Si103–Si104": 2.34, "Si103–O154": 1.66}, "broken_bonds_angstrom": {"Ge95–Si103": 4.74, "Si99–Si104": 3.3, "Si104–O154": 3.18}}, {"eV_higher": 0.26, "net_spin_moment_mu_B": 1, "new_bonds_angstrom": {"Ge87–Si103": 2.59, "Si103–Si104": 2.39}, "broken_bonds_angstrom": {"Ge95–Si103": 3.97}}, {"eV_higher": 0.38, "net_spin_moment_mu_B": 1, "new_bonds_angstrom": {"Ge88–Si104": 2.66}}, {"eV_higher": 1.88, "net_spin_moment_mu_B": 1, "new_bonds_angstrom": {"Ge95–O201": 1.88, "Si103–Si123": 2.46}, "broken_bonds_angstrom": {"Ge95–Si103": 3.3, "Si123–O201": 3.54}}]}}, {"charge": "−2", "formation_energy_eV": {"HSE06": 3.88, "HISS": 4.71, "r²SCAN": 3.4}, "in_HSE06": {"net_spin_moment_mu_B": 0, "atoms": [{"atom": "Si104", "bonds_angstrom": {"Si103": 2.345, "Ge88": 2.443, "Si99": 2.452, "Ge89": 2.476}, "bond_angles_degrees": [84.8, 96.3, 103.0, 118.6, 119.6, 119.8], "iao_charge": -0.03, "iao_charge_in_the_clean_stack": 0.56}, {"atom": "Si103", "bonds_angstrom": {"O143": 1.625, "O154": 1.67, "O201": 1.678, "Si104": 2.345}, "bond_angles_degrees": [95.5, 98.6, 100.0, 107.1, 120.0, 137.4], "iao_charge": 1.41, "iao_charge_in_the_clean_stack": 1.08}, {"atom": "Ge88", "bonds_angstrom": {"Ge75": 2.437, "Si104": 2.443, "Ge91": 2.472, "Ge80": 2.498}, "bond_angles_degrees": [90.0, 96.1, 106.0, 108.0, 116.3, 140.6], "iao_charge": -0.03, "iao_charge_in_the_clean_stack": -0.03}, {"atom": "Ge87", "bonds_angstrom": {"Ge93": 2.462, "Ge79": 2.482, "Ge78": 2.501}, "bond_angles_degrees": [97.5, 99.9, 100.9], "iao_charge": -0.22, "iao_charge_in_the_clean_stack": -0.01}, {"atom": "Ge95", "bonds_angstrom": {"Si98": 2.416, "Ge85": 2.483, "Ge84": 2.487}, "bond_angles_degrees": [96.2, 98.8, 101.0], "iao_charge": -0.25, "iao_charge_in_the_clean_stack": -0.13}, {"atom": "O154", "bonds_angstrom": {"Si141": 1.634, "Si103": 1.67}, "bond_angles_degrees": [121.5], "iao_charge": -0.93, "iao_charge_in_the_clean_stack": -0.9}], "distances_across_the_defect_angstrom": {"Si104–Si103": 2.35, "Si104–Ge88": 2.44, "Si104–Ge87": 3.27, "Ge88–Ge87": 3.69, "Si103–Ge87": 3.7, "Si103–Ge88": 4.14}, "new_bonds_angstrom": {"Ge88–Si104": 2.44, "Si103–Si104": 2.35, "Si103–O154": 1.67}, "broken_bonds_angstrom": {"Ge95–Si103": 4.39, "Si104–O154": 3.01}, "largest_move_of_a_host_atom_angstrom": {"within 5 Å": 2.08, "beyond": 0.76}, "localised_orbitals": [{"eV": 0.34, "spin": "both", "filling": 1.0, "share_on_the_near_atoms": 0.57, "largest_shares": {"Ge87": 0.22, "Ge93": 0.06, "Ge95": 0.05, "Ge79": 0.04}}], "included_correction_for_periodic_images_eV": 0.14, "near_atoms_angstrom": {"Si104": [1.49, 0.36, 0.45], "Ge87": [-1.3, 1.08, -1.11], "Si103": [-0.01, 0.18, 2.24], "Ge88": [1.48, -1.34, -1.31], "O143": [-0.19, -1.41, 2.55], "O201": [-1.55, 0.72, 2.62], "O154": [0.87, 1.14, 3.28], "Ge89": [2.62, 2.52, 0.0], "Ge78": [-0.16, 2.67, -2.67], "Si99": [3.48, -0.82, 1.27], "Ge80": [-0.11, -2.75, -2.63], "Ge93": [-2.74, 2.71, 0.02], "Ge95": [-2.78, -2.69, 0.38], "Ge79": [-2.95, 0.03, -2.64], "Ge91": [2.8, -2.84, 0.14], "Ge75": [2.74, -0.04, -2.94], "Si141": [0.37, 2.65, 3.68], "Ge85": [-1.59, -4.15, -1.24], "Ge84": [-4.3, -1.52, -1.21], "Si98": [-4.25, -4.4, 1.25]}}, "change of HSE06's formation energy in a cell of twice the area, eV": -0.2, "higher_forms_without_the_electronic_search": {"HSE06": [{"eV_higher": 0.13, "net_spin_moment_mu_B": 0, "new_bonds_angstrom": {"Ge87–Si104": 2.49, "Ge88–Si104": 2.44, "Si103–Si104": 2.34, "Si103–O154": 1.66}, "broken_bonds_angstrom": {"Ge95–Si103": 4.34, "Si99–Si104": 3.3, "Si104–O154": 3.19}}], "r²SCAN": [{"eV_higher": 0.1, "net_spin_moment_mu_B": 0, "new_bonds_angstrom": {"Ge87–Si104": 2.5, "Ge88–Si104": 2.44, "Si103–Si104": 2.34, "Si103–O154": 1.67}, "broken_bonds_angstrom": {"Ge95–Si103": 4.33, "Si99–Si104": 3.31, "Si104–O154": 3.19}}, {"eV_higher": 0.18, "net_spin_moment_mu_B": 0, "new_bonds_angstrom": {"Ge87–Si103": 2.59, "Si103–Si104": 2.39}, "broken_bonds_angstrom": {"Ge95–Si103": 3.6}}, {"eV_higher": 2.08, "net_spin_moment_mu_B": 0, "new_bonds_angstrom": {"Ge95–O201": 1.87, "Si103–Si104": 2.61, "Si103–Si123": 2.47}, "broken_bonds_angstrom": {"Ge95–Si103": 3.3, "Si123–O201": 3.51}}]}}, {"charge": "−3", "formation_energy_eV": {"HSE06": 4.87, "HISS": 6.15, "r²SCAN": 4.09}, "in_HSE06": {"net_spin_moment_mu_B": 1, "atoms": [{"atom": "Si104", "bonds_angstrom": {"O154": 1.673, "Ge89": 2.39, "Si99": 2.405, "Ge88": 2.42}, "bond_angles_degrees": [104.6, 106.4, 108.3, 109.4, 113.1, 114.5], "iao_charge": 0.54, "iao_charge_in_the_clean_stack": 0.56}, {"atom": "Si103", "bonds_angstrom": {"O143": 1.633, "O201": 1.673, "Ge88": 2.413, "Ge95": 2.441}, "bond_angles_degrees": [100.7, 101.9, 105.8, 108.8, 115.0, 124.9], "iao_charge": 1.04, "iao_charge_in_the_clean_stack": 1.08}, {"atom": "Ge88", "bonds_angstrom": {"Si103": 2.413, "Si104": 2.42, "Ge87": 2.457, "Ge80": 2.552}, "bond_angles_degrees": [104.0, 108.6, 109.1, 109.4, 110.5, 115.2], "iao_charge": -0.2, "iao_charge_in_the_clean_stack": -0.03}, {"atom": "Ge87", "bonds_angstrom": {"Ge93": 2.43, "Ge79": 2.449, "Ge78": 2.454, "Ge88": 2.457}, "bond_angles_degrees": [105.8, 107.1, 108.5, 110.9, 111.8, 112.7], "iao_charge": -0.01, "iao_charge_in_the_clean_stack": -0.01}, {"atom": "Si70", "bonds_angstrom": {"Si62": 2.392, "Ge59": 2.413, "Ge73": 2.443}, "bond_angles_degrees": [105.0, 105.2, 105.9], "iao_charge": 0.0, "iao_charge_in_the_clean_stack": 0.06}, {"atom": "Ge80", "bonds_angstrom": {"Ge88": 2.552, "Ge91": 2.558, "Ge75": 2.593}, "bond_angles_degrees": [90.3, 91.9, 96.6], "iao_charge": -0.12, "iao_charge_in_the_clean_stack": -0.02}, {"atom": "Ge71", "bonds_angstrom": {"Si64": 2.467, "Ge63": 2.487, "Ge79": 2.537}, "bond_angles_degrees": [97.4, 99.4, 101.4], "iao_charge": -0.14, "iao_charge_in_the_clean_stack": -0.02}, {"atom": "Ge75", "bonds_angstrom": {"Si72": 2.411, "Ge83": 2.43, "Ge67": 2.451, "Ge80": 2.593}, "bond_angles_degrees": [99.7, 103.0, 106.3, 108.0, 111.2, 127.1], "iao_charge": -0.09, "iao_charge_in_the_clean_stack": -0.03}], "distances_across_the_defect_angstrom": {"Si103–Ge88": 2.41, "Si104–Ge88": 2.42, "Ge88–Ge87": 2.46, "Si103–Ge87": 3.84, "Si104–Si103": 3.93, "Si104–Ge87": 4.12}, "new_bonds_angstrom": {"Ge75–Ge80": 2.59, "Ge80–Ge91": 2.56, "Ge87–Ge88": 2.46, "Ge88–Si103": 2.41, "Ge88–Si104": 2.42}, "broken_bonds_angstrom": {"Si70–Ge80": 3.17, "Ge71–Ge80": 3.18, "Ge75–Ge88": 3.65, "Ge80–Ge85": 2.91, "Ge88–Ge91": 3.67}, "largest_move_of_a_host_atom_angstrom": {"within 5 Å": 2.24, "beyond": 0.24}, "hirshfeld_spins": {"Si70": 0.31, "Ge71": 0.1, "Ge79": 0.06, "Ge73": 0.05}, "hyperfine_couplings_MHz": [{"atom": "Si70", "isotope": "Si-29", "isotropic": -415.9, "principal_values": [-492.2, -379.1, -376.4]}, {"atom": "Ge71", "isotope": "Ge-73", "isotropic": -93.2, "principal_values": [-101.1, -89.9, -88.6]}, {"atom": "Si62", "isotope": "Si-29", "isotropic": -24.1, "principal_values": [-29.4, -22.7, -20.0]}, {"atom": "Ge88", "isotope": "Ge-73", "isotropic": -20.1, "principal_values": [-25.8, -17.3, -17.2]}], "localised_orbitals": [{"eV": 0.64, "spin": "up", "filling": 1.0, "share_on_the_near_atoms": 0.58, "largest_shares": {"Ge80": 0.15, "Ge91": 0.07, "Ge71": 0.06, "Ge75": 0.06}}, {"eV": 0.7, "spin": "down", "filling": 1.0, "share_on_the_near_atoms": 0.6, "largest_shares": {"Ge80": 0.14, "Ge71": 0.11, "Ge91": 0.08, "Ge63": 0.04}}, {"eV": 0.75, "spin": "up", "filling": 1.0, "share_on_the_near_atoms": 0.62, "largest_shares": {"Si70": 0.16, "Ge71": 0.13, "Ge79": 0.06, "Ge73": 0.04}}], "included_correction_for_periodic_images_eV": 0.24, "near_atoms_angstrom": {"Ge88": [0.01, -0.15, -0.12], "Si104": [1.81, 0.93, 1.09], "Si103": [-1.48, -1.17, 1.46], "Ge87": [-1.44, 1.37, -1.41], "Ge80": [0.99, -1.9, -1.7], "O201": [-2.03, 0.0, 2.53], "O154": [1.37, 1.39, 2.64], "O143": [-0.78, -2.25, 2.48], "Ge75": [2.54, -0.12, -2.76], "Ge91": [2.64, -2.7, 0.08], "Si99": [3.52, -0.75, 1.26], "Ge89": [2.79, 2.79, -0.04], "Ge95": [-2.92, -2.66, 0.16], "Ge93": [-2.74, 2.84, 0.01], "Ge78": [-0.02, 2.83, -2.78], "Ge79": [-2.86, -0.03, -2.82], "Si141": [0.51, 2.52, 3.38], "Ge71": [-1.22, -1.59, -3.96], "Ge83": [4.06, 1.38, -1.59], "Si72": [1.3, 1.38, -4.18], "Si64": [-0.13, 0.01, -5.48], "Si70": [1.22, -4.02, -4.05], "Ge67": [4.14, -1.34, -4.15], "Ge73": [2.69, -5.47, -2.73], "Ge59": [2.7, -2.78, -5.5], "Ge63": [-2.84, -2.7, -5.5], "Si62": [0.0, -5.48, -5.5]}}, "change of HSE06's formation energy in a cell of twice the area, eV": 0.12, "higher_forms_without_the_electronic_search": {"HSE06": [{"eV_higher": 0.16, "net_spin_moment_mu_B": 1, "new_bonds_angstrom": {"Ge87–Ge88": 2.5, "Ge88–Si103": 2.41, "Ge88–Si104": 2.42}, "broken_bonds_angstrom": {"Ge75–Ge88": 3.39, "Ge80–Ge88": 3.16, "Ge88–Ge91": 3.35}}], "r²SCAN": [{"eV_higher": 0.16, "net_spin_moment_mu_B": 1, "new_bonds_angstrom": {"Ge87–Ge88": 2.49, "Ge88–Si103": 2.41, "Ge88–Si104": 2.42}, "broken_bonds_angstrom": {"Ge75–Ge88": 3.44, "Ge80–Ge88": 3.15, "Ge88–Ge91": 3.43}}]}}, {"charge": "−4", "formation_energy_eV": {"HSE06": 6.08, "HISS": 7.7, "r²SCAN": 5.05}, "in_HSE06": {"net_spin_moment_mu_B": 0, "atoms": [{"atom": "Si104", "bonds_angstrom": {"O154": 1.681, "Ge89": 2.388, "Si99": 2.407, "Ge88": 2.412}, "bond_angles_degrees": [104.4, 106.1, 108.2, 109.1, 114.0, 114.4], "iao_charge": 0.52, "iao_charge_in_the_clean_stack": 0.56}, {"atom": "Si103", "bonds_angstrom": {"O143": 1.639, "O201": 1.681, "Ge88": 2.403, "Ge95": 2.441}, "bond_angles_degrees": [100.8, 101.0, 105.4, 109.3, 115.3, 125.3], "iao_charge": 1.02, "iao_charge_in_the_clean_stack": 1.08}, {"atom": "Ge88", "bonds_angstrom": {"Si103": 2.403, "Si104": 2.412, "Ge87": 2.454, "Ge80": 2.561}, "bond_angles_degrees": [103.9, 107.6, 108.8, 110.1, 110.6, 115.6], "iao_charge": -0.24, "iao_charge_in_the_clean_stack": -0.03}, {"atom": "Ge87", "bonds_angstrom": {"Ge93": 2.421, "Ge79": 2.452, "Ge88": 2.454, "Ge78": 2.456}, "bond_angles_degrees": [106.3, 107.7, 107.8, 110.4, 111.9, 112.7], "iao_charge": -0.01, "iao_charge_in_the_clean_stack": -0.01}, {"atom": "Si70", "bonds_angstrom": {"Si62": 2.39, "Ge73": 2.427, "Ge59": 2.441}, "bond_angles_degrees": [99.8, 100.2, 102.9], "iao_charge": -0.13, "iao_charge_in_the_clean_stack": 0.06}, {"atom": "Ge80", "bonds_angstrom": {"Ge88": 2.561, "Ge91": 2.586, "Ge75": 2.599}, "bond_angles_degrees": [90.5, 91.0, 94.3], "iao_charge": -0.09, "iao_charge_in_the_clean_stack": -0.02}, {"atom": "Ge71", "bonds_angstrom": {"Si64": 2.475, "Ge79": 2.501, "Ge63": 2.515}, "bond_angles_degrees": [97.0, 98.5, 100.1], "iao_charge": -0.15, "iao_charge_in_the_clean_stack": -0.02}, {"atom": "Ge75", "bonds_angstrom": {"Si72": 2.409, "Ge83": 2.434, "Ge67": 2.456, "Ge80": 2.599}, "bond_angles_degrees": [100.2, 102.6, 106.5, 108.2, 109.7, 128.2], "iao_charge": -0.1, "iao_charge_in_the_clean_stack": -0.03}], "distances_across_the_defect_angstrom": {"Si103–Ge88": 2.4, "Si104–Ge88": 2.41, "Ge88–Ge87": 2.45, "Si103–Ge87": 3.83, "Si104–Si103": 3.91, "Si104–Ge87": 4.12}, "new_bonds_angstrom": {"Ge75–Ge80": 2.6, "Ge80–Ge91": 2.59, "Ge87–Ge88": 2.45, "Ge88–Si103": 2.4, "Ge88–Si104": 2.41}, "broken_bonds_angstrom": {"Si70–Ge80": 3.07, "Ge71–Ge80": 3.02, "Ge75–Ge88": 3.66, "Ge80–Ge85": 2.84, "Ge88–Ge91": 3.67}, "largest_move_of_a_host_atom_angstrom": {"within 5 Å": 2.27, "beyond": 0.36}, "included_correction_for_periodic_images_eV": 0.41, "near_atoms_angstrom": {"Ge88": [-0.01, -0.12, -0.12], "Si104": [1.79, 0.94, 1.09], "Si103": [-1.5, -1.15, 1.46], "Ge87": [-1.46, 1.39, -1.4], "Ge80": [0.91, -1.87, -1.75], "O201": [-2.05, 0.01, 2.53], "O154": [1.38, 1.41, 2.65], "O143": [-0.79, -2.22, 2.49], "Ge91": [2.6, -2.69, 0.03], "Ge75": [2.53, -0.12, -2.77], "Si99": [3.49, -0.75, 1.23], "Ge95": [-2.91, -2.65, 0.14], "Ge89": [2.78, 2.79, -0.05], "Ge78": [-0.03, 2.83, -2.77], "Ge93": [-2.76, 2.87, 0.01], "Ge79": [-2.9, 0.01, -2.83], "Si141": [0.5, 2.54, 3.38], "Ge71": [-1.22, -1.54, -3.86], "Ge83": [4.05, 1.38, -1.6], "Si72": [1.3, 1.39, -4.19], "Si64": [-0.14, 0.01, -5.46], "Si70": [1.13, -4.02, -3.93], "Ge67": [4.12, -1.36, -4.16], "Ge63": [-2.79, -2.68, -5.45], "Ge59": [2.65, -2.85, -5.44], "Ge73": [2.69, -5.49, -2.79], "Si62": [0.05, -5.48, -5.48]}}, "change of HSE06's formation energy in a cell of twice the area, eV": 0.14, "higher_forms_without_the_electronic_search": {"r²SCAN": [{"eV_higher": 0.07, "net_spin_moment_mu_B": 0, "new_bonds_angstrom": {"Ge87–Ge88": 2.47, "Ge87–Si103": 2.41, "Ge87–Si104": 2.41}, "broken_bonds_angstrom": {"Ge78–Ge87": 3.34, "Ge79–Ge87": 3.4, "Ge87–Ge93": 3.43}}]}}], "charges_tried_and_not_held": {"r²SCAN": {"+4": "a hole lay in the stack's own filled states, wholly or in part", "+3": "a hole lay in the stack's own filled states, wholly or in part", "+1": "a hole lay in the stack's own filled states, wholly or in part"}}, "agreement_of_the_functionals": {"formation_energies_of_one_sign": "5 of 5"}, "run_times": ["r²SCAN relaxation in our DFT code (212 atoms): 55 s on 16 vCPUs (AMD EPYC).", "search of the defect's forms with the learned potential PET-MAD, 2 runs (211 atoms): 247 to 279 s each on 16 vCPUs (Intel Xeon).", "r²SCAN single point with a search for lower states in our DFT code (212 atoms): 140 s on 16 vCPUs (AMD EPYC).", "r²SCAN rough single points on the proposed forms in our DFT code, 5 runs (211 atoms): 81 to 181 s each on 16 vCPUs (AMD EPYC, AMD EPYC 9755).", "r²SCAN relaxation in our DFT code, 77 runs (211 to 212 atoms): 11 to 53 s each on one H100.", "relaxations with a learned potential, and not DFT, 11 runs (211 atoms): 6 to 18 s each on one shared H100.", "r²SCAN single point with a search for lower states in our DFT code, 8 runs (211 atoms): 14 to 26 s each on one H100.", "HSE06 relaxation in our DFT code (212 atoms): 328 s on 16 vCPUs (AMD EPYC).", "HSE06 single point with a search for lower states in our DFT code (212 atoms): 38 s on one H200.", "HSE06 relaxation in our DFT code, 15 runs (211 to 423 atoms): 16 to 94 s each on one H100.", "HSE06 single point with a search for lower states in our DFT code, 10 runs (211 atoms): 38 to 81 s each on one H100.", "HISS single point with a search for lower states in our DFT code, 6 runs (211 to 212 atoms): 55 to 82 s each on one H100.", "TASK single point with a search for lower states in our DFT code, 5 runs (211 atoms): 14 to 19 s each on one H100.", "TASK single point with a search for lower states in our DFT code (212 atoms): 139 s on 16 vCPUs (AMD EPYC).", "HSE06 relaxation in our DFT code (424 atoms): 44 s on one H200."]}